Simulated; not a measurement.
{"solid": "IrAl3", "about": "A crystal that was tested as a rival to conductors in their atomic layer deposition. It may be unstable, or no solid at these temperatures. It was relaxed from a database's structure, with no shaking. No other forms were searched, so this needn't be the lowest or the usual one.", "method": "Plane-wave PAW DFT, with no Hubbard U or spin–orbit coupling. rev-vdW-DF2 made the structures, and the other functionals are single points on those. Each energy had a search for lower electronic states, and is extrapolated to no smearing. optB88-vdW is close kin to rev-vdW-DF2, so their agreement shows little, and RPBE has no dispersion, which leaves layered and molecular crystals strained or unbound. Every functional's thermal terms come from rev-vdW-DF2's harmonic phonons (by phonopy), at a fixed volume, with no electronic, magnetic or configurational entropy. Melting, sublimation and other changes of phase are ignored.", "lab_check": "Against 26 measured enthalpies of formation of silicides and aluminides, the mean absolute error was 0.032 eV an atom (5.9% of the mean size) in rev-vdW-DF2, 0.046 (8.6%) in r²SCAN+rVV10, 0.049 (9.1%) in optB88-vdW and 0.026 (4.8%) in RPBE. In rev-vdW-DF2, 226 differences between them of over 0.1 eV an atom (0.29 on average) were 15% off, and 100% had the right sign. So rev-vdW-DF2 met our pass mark (0.07 eV an atom and 15%, with differences under 50% off and 85% right in sign). Other solids weren't checked.", "formation_in_eV_an_atom": {"from": "solid Ir and solid Al", "static_energy": {"rev-vdW-DF2": -0.651, "r²SCAN+rVV10": -0.722, "optB88-vdW": -0.685, "RPBE": -0.65}, "agreement_on_that": "The methods agree on the sign, and range over 0.07 eV an atom, or 11% of their mean.", "enthalpy_at_298_K": {"rev-vdW-DF2": -0.647, "r²SCAN+rVV10": -0.718, "optB88-vdW": -0.68, "RPBE": -0.646}, "free_energy_at_200_°C": {"rev-vdW-DF2": -0.635, "r²SCAN+rVV10": -0.706, "optB88-vdW": -0.669, "RPBE": -0.634}, "free_energy_at_300_°C": {"rev-vdW-DF2": -0.632, "r²SCAN+rVV10": -0.703, "optB88-vdW": -0.666, "RPBE": -0.632}, "free_energy_at_400_°C": {"rev-vdW-DF2": -0.629, "r²SCAN+rVV10": -0.7, "optB88-vdW": -0.663, "RPBE": -0.629}}, "in_rev-vdW-DF2": {"space_group": "P6_3/mmc (194)", "volume_in_Å³_an_atom": 15.48, "shortest_distances_in_Å": {"Al–Al": 2.662, "Al–Ir": 2.475}, "structure": {"cell": {"a_Å": 4.287, "b_Å": 4.287, "c_Å": 7.778, "alpha": 90.0, "beta": 90.0, "gamma": 120.0}, "fractional_positions": "Al 0.0000 0.0000 0.2500; Al 0.0000 0.0000 0.7500; Al 0.3333 0.6667 0.5789; Al 0.6667 0.3333 0.0789; Al 0.6667 0.3333 0.4211; Al 0.3333 0.6667 0.9211; Ir 0.3333 0.6667 0.2500; Ir 0.6667 0.3333 0.7500"}, "phonons": {"atoms_in_the_supercell": 32, "highest_in_cm⁻¹_with_no_LO–TO_splitting": 445, "zero_point_energy_in_eV_an_atom": 0.043, "entropy_at_298_K_in_J/K_a_mole_of_formula_units": 111.0}}, "run_times": ["rev-vdW-DF2 relaxation of a crystal (8 atoms): 7 s on 16 vCPUs (AMD EPYC).", "rev-vdW-DF2 single point, with a search for lower electronic states (8 atoms): 11 s on 16 vCPUs (AMD EPYC).", "r²SCAN+rVV10 single point, with a search for lower electronic states (8 atoms): 19 s on 16 vCPUs (AMD EPYC).", "optB88-vdW single point, with a search for lower electronic states (8 atoms): 10 s on 16 vCPUs (AMD EPYC).", "RPBE single point, with a search for lower electronic states (8 atoms): 8 s on 16 vCPUs (AMD EPYC).", "rev-vdW-DF2 forces for phonopy's finite displacements, in the DFT code (32 atoms): 32 s on 16 vCPUs (AMD EPYC)."]}